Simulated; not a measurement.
{"series": "Permittivity and gap: rock-salt MgO with 4 M for Mg and 2 Mg vacancies in 16 formula units, in the lowest arrangement found, stress-free", "what_changes": "M", "about": "These values are gathered from the members' own records, and the series may have further members that aren't given here. A pair of members is compared in the methods that have both. The methods disagree on it if two put it in opposite orders, each by more than any stated margin, and it's otherwise too close to tell if one is within that margin. Signs are counted likewise. A percentage is null where the mean size is within the margin. Agreement between methods doesn't show that they're right.", "quantities": [{"quantity": "1000 over the mean static permittivity", "methods_and_checks": ["DFT in VASP at 0 K, in small ordered cells, from structures that the learned potential PET-MAD proposed. Each functional has its own relaxations. Of the checks against measurements that bear on such cells, r²SCAN+rVV10 passed 2 and missed 1, as the members' records say. It missed the check of changes with doping and alloying. A doped cell is one arrangement in one shape of cell, either of which can decide the sign of a change. Measured films of about Mg₁₃Be₃O₁₆ have a permittivity of 18 (Lee and others), nearly twice MgO's, which this method misses: r²SCAN+rVV10 gives about 9.6, against MgO's 9.5."], "members": [{"member": "Al", "note": "As the cell repeats, its added Al atoms form endless rows of sites under 4 Å apart.", "r²SCAN+rVV10": 60.8, "PBEsol": 55.0, "LDA": 72.1}, {"member": "B", "note": "By formal charges, its ions' shifts give a polarisation in µC/cm² of 62.9 in r²SCAN+rVV10, 62.7 in PBEsol and 64 in the LDA. Its own record lists a doubt.", "r²SCAN+rVV10": 135.2, "PBEsol": 127.6, "LDA": 134.5}, {"member": "Ga", "note": "As the cell repeats, its added Ga atoms form endless rows of sites under 4 Å apart.", "r²SCAN+rVV10": 73.1, "PBEsol": 63.1, "LDA": 71.9}, {"member": "Sc", "note": "As the cell repeats, its added Sc atoms form endless rows of sites under 4 Å apart.", "r²SCAN+rVV10": 77.0, "PBEsol": 71.8, "LDA": 77.0}, {"member": "Y", "r²SCAN+rVV10": 41.5, "PBEsol": 43.2, "LDA": 45.2}], "agreement": {"margin": 0.9, "all methods": {"on_each_member's_sign": {"agree": 5, "disagree": 0}, "on_each_pair's_order": {"agree": 9, "disagree": 0, "too_close_to_tell": 1}}, "PBEsol against r²SCAN+rVV10": {"on_each_member's_sign": {"agree": 5, "disagree": 0}, "on_each_pair's_order": {"agree": 10, "disagree": 0}, "mean_difference": -5.38, "mean_absolute_difference_as_percent_of_the_mean_size": 7.8, "mean_absolute_difference_in_changes_between_members_as_percent_of_their_mean_size": 12.7}, "LDA against r²SCAN+rVV10": {"on_each_member's_sign": {"agree": 5, "disagree": 0}, "on_each_pair's_order": {"agree": 9, "disagree": 0, "too_close_to_tell": 1}, "mean_difference": 2.62, "mean_absolute_difference_as_percent_of_the_mean_size": 4.4, "mean_absolute_difference_in_changes_between_members_as_percent_of_their_mean_size": 14.4}}}, {"quantity": "the permittivity between fields of ±1 MV/cm along the most polarisable axis", "methods_and_checks": ["DFT in VASP at 0 K, in small ordered cells, from structures that the learned potential PET-MAD proposed. Each functional has its own relaxations. For such cells it has no check against measurements. A doped cell is one arrangement in one shape of cell, either of which can decide the sign of a change."], "members": [{"member": "Al", "note": "As the cell repeats, its added Al atoms form endless rows of sites under 4 Å apart.", "r²SCAN+rVV10": 29.1, "PBEsol": 32.6, "LDA": 22.3}, {"member": "B", "note": "Its own record lists a doubt.", "r²SCAN+rVV10": 7.61, "PBEsol": 8.05, "LDA": 7.64}, {"member": "Ga", "note": "As the cell repeats, its added Ga atoms form endless rows of sites under 4 Å apart.", "r²SCAN+rVV10": 20.5, "PBEsol": 24.9, "LDA": 20.5}, {"member": "Sc", "note": "As the cell repeats, its added Sc atoms form endless rows of sites under 4 Å apart.", "r²SCAN+rVV10": 13.0, "PBEsol": 13.9, "LDA": 13.0}, {"member": "Y", "r²SCAN+rVV10": 29.8, "PBEsol": 28.6, "LDA": 27.2}], "agreement": {"margin": 0.8, "all methods": {"on_each_member's_sign": {"agree": 5, "disagree": 0}, "on_each_pair's_order": {"agree": 9, "disagree": 1}}, "PBEsol against r²SCAN+rVV10": {"on_each_member's_sign": {"agree": 5, "disagree": 0}, "on_each_pair's_order": {"agree": 9, "disagree": 0, "too_close_to_tell": 1}, "mean_difference": 1.61, "mean_absolute_difference_as_percent_of_the_mean_size": 10.4, "mean_absolute_difference_in_changes_between_members_as_percent_of_their_mean_size": 23.6}, "LDA against r²SCAN+rVV10": {"on_each_member's_sign": {"agree": 5, "disagree": 0}, "on_each_pair's_order": {"agree": 9, "disagree": 0, "too_close_to_tell": 1}, "mean_difference": -1.87, "mean_absolute_difference_as_percent_of_the_mean_size": 9.4, "mean_absolute_difference_in_changes_between_members_as_percent_of_their_mean_size": 26.9}}}, {"quantity": "the gap, in eV", "methods_and_checks": ["DFT in VASP at 0 K, in small ordered cells, from structures that the learned potential PET-MAD proposed. Each functional has its own relaxations, but for the hybrids and any G₀W₀, which are on the r²SCAN+rVV10 structures. Of the checks against measurements that bear on such cells, HSE06 passed 1 and missed none, as the members' records say. A doped cell is one arrangement in one shape of cell, either of which can decide the sign of a change."], "members": [{"member": "Al", "note": "As the cell repeats, its added Al atoms form endless rows of sites under 4 Å apart.", "r²SCAN+rVV10": 5.87, "PBEsol": 4.82, "LDA": 5.16, "HSE06": 6.85, "dielectric-dependent hybrid": 8.35}, {"member": "B", "note": "Its own record lists a doubt.", "r²SCAN+rVV10": 5.03, "PBEsol": 4.29, "LDA": 4.4, "HSE06": 6.23, "dielectric-dependent hybrid": 8.0}, {"member": "Ga", "note": "As the cell repeats, its added Ga atoms form endless rows of sites under 4 Å apart.", "r²SCAN+rVV10": 4.47, "PBEsol": 3.61, "LDA": 3.89, "HSE06": 5.57, "dielectric-dependent hybrid": 6.71}, {"member": "Sc", "note": "As the cell repeats, its added Sc atoms form endless rows of sites under 4 Å apart.", "r²SCAN+rVV10": 4.93, "PBEsol": 4.37, "LDA": 4.35, "HSE06": 6.26, "dielectric-dependent hybrid": 7.26}, {"member": "Y", "r²SCAN+rVV10": 4.54, "PBEsol": 3.95, "LDA": 3.9, "HSE06": 5.6, "dielectric-dependent hybrid": 6.61}], "agreement": {"margin": 0.02, "all methods": {"on_each_member's_sign": {"agree": 5, "disagree": 0}, "on_each_pair's_order": {"agree": 8, "disagree": 2}}, "PBEsol against r²SCAN+rVV10": {"on_each_member's_sign": {"agree": 5, "disagree": 0}, "on_each_pair's_order": {"agree": 9, "disagree": 1}, "mean_difference": -0.76, "mean_absolute_difference_as_percent_of_the_mean_size": 15.3, "mean_absolute_difference_in_changes_between_members_as_percent_of_their_mean_size": 38.0}, "LDA against r²SCAN+rVV10": {"on_each_member's_sign": {"agree": 5, "disagree": 0}, "on_each_pair's_order": {"agree": 9, "disagree": 0, "too_close_to_tell": 1}, "mean_difference": -0.628, "mean_absolute_difference_as_percent_of_the_mean_size": 12.6, "mean_absolute_difference_in_changes_between_members_as_percent_of_their_mean_size": 9.7}, "HSE06 against r²SCAN+rVV10": {"on_each_member's_sign": {"agree": 5, "disagree": 0}, "on_each_pair's_order": {"agree": 9, "disagree": 1}, "mean_difference": 1.13, "mean_absolute_difference_as_percent_of_the_mean_size": 22.8, "mean_absolute_difference_in_changes_between_members_as_percent_of_their_mean_size": 25.5}, "dielectric-dependent hybrid against r²SCAN+rVV10": {"on_each_member's_sign": {"agree": 5, "disagree": 0}, "on_each_pair's_order": {"agree": 9, "disagree": 1}, "mean_difference": 2.42, "mean_absolute_difference_as_percent_of_the_mean_size": 48.7, "mean_absolute_difference_in_changes_between_members_as_percent_of_their_mean_size": 62.0}}}]}